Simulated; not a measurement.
{"formula": "Ge(SeO3)2", "space_group": "Pa-3", "property": "point defect", "of": {"defect": "N on O's site"}, "method": {"name": "r²SCAN supercell at one k-point, searched from several starting structures in PBEsol, relaxed in VASP, given its energies by single points in our DFT code, corrected for its size, and set against HSE06's band edges", "program": "VASP 6.6.1 for the supercells' structures, with our DFT code for their energies, our DFT code for the band edges and the permittivity, and pydefect 0.10.1 for the correction", "known_error": "Twenty-four acceptors' levels were 0.26 eV from measured ones on average, and mostly too deep; formation energies were 0.5 eV off for Schottky and Frenkel pairs, nearly all in halides, and a like calculation of neutral oxygen vacancies was 0.8 eV off. All those tests but the oxygen vacancies' had VASP's energies for the supercells, and not our DFT code's. The cells weren't relaxed again in our DFT code, which would usually change the energies only slightly. A capture's relaxation and emission peak are more sensitive to that."}, "notes": ["N₂ and O₂ are taken as no richer than at 1000 K and 1 bar, and all else is at 0 K.", "The remaining notes are on the crystal's structure and ground state.", "The gap in r²SCAN is typically 20 to 30% too narrow, by our tests."], "caution": "Some of these results are doubtful; see the notes after them.", "structure": {"cell": {"a": 7.799}, "sites": [["Ge", "4a", 0, 0, 0], ["Se", "8c", 0.3297, 0.3297, 0.3297], ["O", "24d", 0.0279, 0.7384, 0.4699]], "relaxed_in": "r²SCAN", "starting_structure": "a calculated one from the Materials Project"}, "values": {"host_band_gap_eV": 5.09, "stable_charges": null, "transition_levels": [{"charges": "+3/+2", "above_valence_band_eV": null, "below_conduction_band_eV": null}, {"charges": "+2/+1", "above_valence_band_eV": null, "below_conduction_band_eV": null}, {"charges": "+1/0", "above_valence_band_eV": null, "below_conduction_band_eV": null}, {"charges": "0/-1", "above_valence_band_eV": 2.58, "below_conduction_band_eV": 2.51}], "formation_energy_with_fermi_level_at_valence_band_top_eV": {"+3": null, "+2": null, "+1": null, "0": 4.38, "-1": 6.97}, "formation_energy_with_fermi_level_in_mid_gap_eV": 4.38, "growth_for_these_energies": {"favours_the_defect": "most", "chemical_potentials_from_elements_at_0_K_eV": {"N": -1.03, "O": -1.15}, "in_equilibrium_with": ["N₂ gas at 1000 K and 1 bar", "elemental Se", "solid GeO₂ from the Materials Project"]}, "unpaired_electrons": {"+3": null, "+2": null, "+1": 0, "0": 1, "-1": 0}, "capture_of_a_carrier": {"charge_before": -1, "captures": "hole", "zero_phonon_line_eV": 2.58, "relaxation_energy_eV": 0.98, "mean_phonon_energy_meV": 63, "huang_rhys_factor": 15.5, "classical_barrier_to_nonradiative_capture_eV": 0.65, "emission_peak_if_radiative_eV": 1.6, "emission_width_at_300_K_eV": 0.64}}, "ground_state": {"method": "r²SCAN", "program": "our DFT code", "energy_above_hull_meV_per_atom": 5, "magnetic_order": "none"}, "notes_on_the_results": {"notes": ["Charges from +3 to −1 were calculated, in a supercell of 72 atoms whose images lie 11.0 Å apart. There, at one mean-value k-point, away from Γ, VASP relaxed 18 defect structures with PBEsol, and then, with r²SCAN, the best at each charge that the defect held. A relaxation stops, often at its first step in the second functional, once it is predicted to gain under 4 meV more in the first or 8 meV in the second, and that gain is counted. One that runs out of steps may have up to 50 meV left. The size correction (after Kumagai and Oba) uses a static permittivity of 7.7.", "Aligned by the mean electrostatic potential, HSE06's valence-band top lies 0.74 eV below r²SCAN's, and its conduction-band bottom 0.44 eV above r²SCAN's, whose gap is 3.91 eV with the supercell's settings. Unless it is said below, a deep level stays put while those edges move, so its depth changes by that edge's shift.", "The formation energies and levels are from single points in our DFT code with r²SCAN, at the same k-point, on the structures that VASP relaxed: the perfect cell's and the defect's at charges of +3, +2, +1, 0 and −1. The elements' energies are our DFT code's too, as the chemical potentials are. The structures, the spins, the orbitals that decide which states count and the relaxation that follows a capture are VASP's. So are r²SCAN's own gap and band edges above, and the energy by which the perfect crystal traps a carrier, which therefore compares only roughly with the energies here.", "At a charge of −1, it has 1 Se at 1.70 Å and 1 Ge at 1.87 Å, where O had 1 Se at 1.71 Å and 1 Ge at 1.89 Å. At a charge of 0, with one unpaired electron and 76% of the atoms' spin on one N, it has 1 Se at 1.82 Å and 1 Ge at 1.95 Å, where O had 1 Se at 1.71 Å and 1 Ge at 1.89 Å. At a charge of +2, with one unpaired electron and 75% of the atoms' spin on one Se and two O, it has 1 O at 1.20 Å and 1 Ge at 2.05 Å, where O had 1 Se at 1.71 Å and 1 Ge at 1.89 Å (of which 1 Se is now 1.92 Å away), and lies 0.5 Å off the site, and one O atom has moved 1.6 Å towards the defect's site. At a charge of +3, it has 1 O at 1.17 Å, where O had 1 Se at 1.71 Å and 1 Ge at 1.89 Å (of which 1 Ge is now 2.26 Å away and 1 Se is now 2.24 Å away), and lies 0.7 Å off the site, and one O atom has moved 1.3 Å towards the defect's site.", "At a charge of +1 it or the atoms near it can rearrange, but the best such structure that was found misses being stable by 0.34 eV where it comes nearest: it has 1 O at 1.51 Å, 1 Se at 1.82 Å and 1 Ge at 1.97 Å, where O had 1 Se at 1.71 Å and 1 Ge at 1.89 Å, and one O atom has moved 1.2 Å towards the defect's site.", "At a charge of −1 the defect can capture a hole from the valence-band top, which frees 2.58 eV. The atoms then move, by 2.7 amu^½ Å in mass-weighted distance, and give 0.98 eV to phonons, so the emission peaks at 1.60 eV. Of that relaxation, 0.30 eV is the correction for the cell's size, mostly for the ions' polarisation beyond it. The motion and its forces are only those within the cell. By the forces that set off that motion, the phonons' mean energy is 63 meV, and so the Huang–Rhys factor is 15. That makes the band 0.59 eV wide at half its height in the cold, and 0.64 eV at 300 K. The two states' parabolas cross 0.65 eV up, which is the classical barrier to capture without light. Any error in HSE06's gap passes into these energies. Stiff modes rule the phonons' mean energy, so the Huang–Rhys factor is a lower bound. The hole is taken from its band's edge, though by this method it first traps itself in this crystal, by 0.43 eV, which would lower the zero-phonon line by as much. In our tests in GaN, this method's emission peaks were 0.15 to 0.9 eV too low.", "Where this defect's charge is +3 or +2, an atom has left its site, or a carrier lies some way off, so the defect has no clear centre. The size correction's point charge is then put at whichever of several places, among the defect's parts, makes the correction largest. One point charge describes so extended a defect only roughly, so those energies and their levels are less sure.", "The closed shell at a charge of +1 came out unstable beside a stable open one, from whose structure it wasn't started. So a lower form or spin of it may have been missed, and its energy and levels aren't settled.", "These numbers aren't settled, and are only for information. With the Fermi level at the valence-band top, the formation energy came out at 3.41 eV at a charge of +1.", "The size correction reaches 2.1 eV, so the energy at a charge of +3 is less sure. By this method, the last hole at a charge of +3 is bound hardly more deeply, if at all, than one that traps itself in the perfect crystal, which gains 0.43 eV with its self-interaction avoided. So it may belong or pass to the host, and that charge may not be stable. Only the nearest neighbours are listed, so longer bonds may be left out. HSE06 often makes so wide a gap too narrow, by a few tenths of an eV or, in the widest, by over 2 eV, so levels may lie further from one edge or both than is given, and one just inside the true gap may be missed. The edges' error also passes into the formation energies of charged states, and of those with a shallow or localised carrier.", "At one or more charges, the potentials at the distant atoms, on which the correction for the supercell's size is aligned, disagree among themselves. So that correction is unusually uncertain there, and the values that it's likeliest to spoil aren't given.", "With two or more holes, this defect may have a lower structure than the search found, since the atoms around it can then bond or move in more ways than were tried. So the values that this is likeliest to change aren't given, and the others are for the structures that were found.", "The remaining notes are on the crystal's structure and ground state.", "The crystal lies 5 meV per atom above another structure of this formula, one from the Materials Project in space group P2_1/c."]}, "run_times": {"this_property": ["Our DFT code, r²SCAN single point (36 atoms, 3×3×3 k-mesh): 11 s on 4 vCPUs (AMD EPYC).", "Our DFT code, HSE06 single point with band energies (36 atoms, 3×3×3 k-mesh, bands at 1 k-point): 56 s on 16 vCPUs (AMD EPYC).", "Our DFT code, r²SCAN single point with band energies (36 atoms, 54 k-points, bands at 4 k-points): 21 s on 4 vCPUs (AMD EPYC).", "Our DFT code, r²SCAN DFPT Γ-point phonons, permittivity and Born charges with their ground state (36 atoms, 3×3×3 k-mesh, further k-points of its own for the field's response): 76 s on 16 vCPUs (AMD EPYC).", "pydefect, finite-size charge corrections, 21 runs: 2 to 4 s each on 4 vCPUs, summing to 47 s.", "Our DFT code, r²SCAN single point, 6 runs (72 atoms, 1 k-point): from 18 s to 1.9 min (spin-polarised, charged cell) on 4 vCPUs (Intel Xeon), summing to 6.0 min.", "Its runs, timed or not, include those on the perfect crystal, and any on an element, but not those behind its hull of competing phases."]}}